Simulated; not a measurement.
{"formula": "NiSi64", "space_group": "P-43m", "property": "surface energy and band edges", "of": {"face": "(1 0 0)", "terminations": ["NiSi8, with 8 Si at 1.37 Å beneath it as cut", "8 Si, with 8 Si at 1.36 Å, 8 Si at 2.72 Å, 8 Si at 4.08 Å, 8 Si at 5.44 Å, 8 Si at 6.80 Å and 8 Si at 8.16 Å beneath it as cut"]}, "method": {"name": "r²SCAN on a slab, with HSE06 for the band edges that are marked so", "program": "dft", "known_error": "In our tests on ten faces, ionisation energies were on average 0.4 eV off in HSE06 and 0.8 in r²SCAN, and up to 1.1 and 1.7 too low (MgO), and seven faces' affinities 0.3 and 0.4 eV off on average, and up to 0.9 and 1.2; the surface energy is untested."}, "notes": ["The slab has no spin, so any moment that Ni would take up at the face is left out.", "The band edges given are the crystal's own.", "Broken Si–Si bonds may be left dangling, and a face that rebonds can have a far lower energy and other band edges.", "The surface stress is rough: in our test on one face of a metal, it went from 0.8 to 1.9 N/m with the mesh and the thickness.", "The slab's two sides differ, so its energy and stress are their means, and any pair of numbers is in the order of the terminations.", "The slab is bare and stoichiometric. A learned potential (PET-OMat) chose its cut and starting positions, from which r²SCAN relaxed it, with its middle held. A reconstruction may have been missed.", "The remaining notes are on the crystal's structure and ground state.", "In an intermetallic compound, boride, carbide or silicide of a transition metal, the gap in r²SCAN can be too wide as well as too narrow."], "caution": "Some of these results are doubtful; see the notes after them.", "values": {"mean_surface_energy_J_per_m2": 1.82, "ionisation_energy_eV": [4.92, 5.17], "electron_affinity_eV": [4.38, 4.62], "ionisation_energy_hse06_eV": [5.2, 5.37], "electron_affinity_hse06_eV": [4.2, 4.38], "work_function_eV": [4.76, 5.01], "mean_tensile_surface_stress_averaged_over_directions_N_per_m": 0.7, "outer_atoms_move_out_from_slab_middle_A": [{"Ni": -0.52, "Si": {"least": -0.37, "greatest": -0.02}}, {"Si": {"least": -0.47, "greatest": 0.12}}]}, "structure": {"cell": {"a": 10.888}, "sites": [["Ni", "1a", 0, 0, 0], ["Si", "4e", 0.1268, 0.1268, 0.1268], ["Si", "4e", 0.2513, 0.2513, 0.2513], ["Si", "4e", 0.625, 0.625, 0.625], ["Si", "4e", 0.7499, 0.7499, 0.7499], ["Si", "6f", 0.2493, 0, 0], ["Si", "6g", 0.2501, 0.5, 0.5], ["Si", "12h", 0.2496, 0.5, 0], ["Si", "12i", 0.125, 0.125, 0.6256], ["Si", "12i", 0.3753, 0.3753, 0.1247]], "relaxed_in": "r²SCAN", "starting_structure": "a calculated one from the Open Quantum Materials Database", "slab": {"atoms": 130, "thickness_A": 21.8, "surface_cell": {"a": 10.89, "b": 10.89, "gamma": 90.0}}}, "ground_state": {"method": "r²SCAN", "program": "dft", "energy_above_hull_meV_per_atom": 30, "magnetic_order": "none"}, "notes_on_the_results": {"notes": ["Relaxing forms new Si–Si bonds of 2.27 Å in place of severed ones.", "It moves Si atoms by up to 1.3 Å, so the values are of a face that has rearranged, and may no longer end as it was cut.", "The slab has no gap, because its faces have states of their own or charge passes between them. Moments or a larger reconstruction could open a gap and lower the energy.", "HSE06 was run on a mesh that is coarse for a slab with no gap, so its band edges are less sure.", "The cut breaks 13.5 Si–Si (2.36 Å) and 2.5 Ni–Si (2.39 to 2.71 Å) bonds per nm², for the two new faces together.", "Another cut of this face gives 1.78 J/m², as the mean of its two sides."]}, "run_times": {"this_property": ["The learned potential PET-OMat, first guess at the structure, which DFT may not use (65 atoms): 10 s on 4 vCPUs (Intel Xeon).", "The learned potential PET-OMat, screening and relaxations of candidate slabs, 5 runs: from 14 s (at most 128 atoms) to 6.9 min (at most 200 atoms, 6 faces) on 16 vCPUs, summing to 13 min.", "r²SCAN single point, 35 runs: from 21 s (65 atoms, 4 k-points, cell with vacuum) to 11 min (195 atoms, 20 k-points, cell with vacuum) on 16 vCPUs (Intel Xeon), summing to 1.9 h.", "r²SCAN relaxation in a fixed cell, 18 runs (cell with vacuum): from 64 s (65 atoms, 9 k-points, 7 steps) to 15 min (195 atoms, 12 k-points, 7 steps) on 16 vCPUs (Intel Xeon), summing to 83 min.", "HSE06 single point (65 atoms, 4 k-points): 15 s on 32 vCPUs (AMD EPYC).", "r²SCAN single point with band energies, 3 runs: from 18 s (65 atoms, 3×3×3 k-mesh, bands at 1 k-point) to 10 min (195 atoms, 20 k-points, bands at 12 k-points, cell with vacuum) on 16 vCPUs (Intel Xeon), summing to 18 min.", "HSE06 single point, 5 runs (4 k-points, cell with vacuum): from 2.6 min (65 atoms) to 12 min (130 atoms) on 16 vCPUs (Intel Xeon), summing to 36 min.", "Together these used 70 vCPU-hours.", "These runs were for 6 cuts of its faces together."]}}